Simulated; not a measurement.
{"material": "amorphous Y₀.₅Zr₀.₅O₁.₂₇N₀.₃₂ on 4H-SiC", "family": "amorphous insulators on GaN and silicon carbide", "design": {"channel": "4H-SiC", "host": "Y", "guest": "Zr", "share": 0.5, "nitrogen": 0.2}, "what": "one cell of amorphous Y₀.₅Zr₀.₅O₁.₂₇N₀.₃₂", "formula": "Y19Zr19N11O50", "method": "Quenched from the melt with the learned potential PET-MAD, which also gave the vibrations, and relaxed with its cell in r²SCAN (our DFT code). The gap with vibrations is from one snapshot, so its difference from the gap at rest is noisy. A gap is at Γ. It passes over one filled level for every 20 anions, and up to as many empty ones that are spread over fewer than ten atoms. The optical permittivity is from r²SCAN in VASP.", "check_against_measurements": {"summary": "Barriers for holes were compared with 18 photoemission values from three groups, mostly of simple oxides on GaN. A change of insulator within one group's values was 0.63 eV off, against 1.03 eV for predicting no change, but among the metal oxides alone it was hardly better than predicting no change. Barriers for electrons failed the same check (1.6 eV off, no better than no change), and oxynitrides, the interface's own dipole and the other properties are unchecked.", "properties": {"barrier for holes": {"bar": "missed, with an error in a change of 0.63 eV, where 0.5 was allowed and predicting no change gives 1.03", "least_change_taken_as_resolved": "0.65 eV"}}, "failed": {"barrier for electrons": "an error in a change of 1.63 eV, against a bar of 0.50 and 1.60 for predicting no change"}}, "known_limit": "Against 12 measured cases on GaN and SiC, ten of this method's conduction edges were within about 0.8 eV, as often high as low. MgO's was about 3 eV too low, and that of an oxide of Al and Ti 1.5 eV too high. So a change in the barrier for electrons between insulators was no better than predicting none.", "caveats": ["By our own rule, a cell is partly crystallised if its cations' strongest Bragg peak is over half a perfect crystal's. Glassy ones have 0.15 to 0.4 of it, and some lie between.", "The hybrid's gaps of these glasses can miss those of real films by about 2 eV either way. Silica's is 9.9 eV against a measured 8.9 (Afanas'ev and Stesmans, 2000), and MgO's barriers on GaN are 2.3 eV for holes and 0.1 for electrons, against a measured 1.2 and 2.8 (Supardan and colleagues, 2019)."], "quench_ps": 13.8, "partly_crystallised": false, "density_g_cm3": 5.166, "optical_permittivity_zz": 4.694, "gap_ev": {"r2scan": 3.352, "hse06": 4.193, "dielectric_dependent_pbe0": 4.642, "dielectric_dependent_pbe0_with_vibrations": 4.501}, "cations": {"Y": {"anions_around": 6.526, "median_bond_angstrom": 2.327}, "Zr": {"anions_around": 5.737, "median_bond_angstrom": 2.123}}, "largest_force_left_ev_angstrom": 0.019, "structure_from_learned_potential": {"lattice_angstrom": [[11.261, 0.0, 0.0], [0.0, 11.261, 0.0], [0.0, 0.0, 11.261]], "sites_fractional": [["O", 0.1562, 0.1902, 0.7238], ["Zr", 0.0444, 0.0626, 0.5899], ["N", 0.3575, 0.1697, 0.9878], ["O", 0.9783, 0.4095, 0.2386], ["Y", 0.2795, 0.5658, 0.8626], ["Zr", 0.9747, 0.4699, 0.8878], ["N", 0.4597, 0.0405, 0.5124], ["Zr", 0.8921, 0.3461, 0.6116], ["O", 0.6201, 0.551, 0.7036], ["O", 0.3176, 0.4055, 0.9898], ["Y", 0.0315, 0.7845, 0.3701], ["O", 0.0629, 0.3175, 0.0003], ["O", 0.8869, 0.14, 0.9803], ["O", 0.0362, 0.4186, 0.5271], ["O", 0.1874, 0.6559, 0.2703], ["Y", 0.6642, 0.4658, 0.0752], ["Y", 0.7799, 0.881, 0.6254], ["Y", 0.2089, 0.3715, 0.6287], ["N", 0.6494, 0.7862, 0.7532], ["Y", 0.6117, 0.1395, 0.6227], ["O", 0.3566, 0.4116, 0.7537], ["O", 0.1556, 0.7109, 0.5176], ["Zr", 0.5426, 0.7011, 0.6319], ["Y", 0.012, 0.6198, 0.6313], ["N", 0.1247, 0.5931, 0.0003], ["O", 0.6595, 0.1092, 0.0017], ["O", 0.9202, 0.6549, 0.4586], ["O", 0.5181, 0.397, 0.1879], ["O", 0.7037, 0.6213, 0.2339], ["Zr", 0.7821, 0.9927, 0.9325], ["Zr", 0.892, 0.2875, 0.121], ["O", 0.7517, 0.3436, 0.2179], ["Y", 0.3243, 0.7957, 0.1649], ["N", 0.875, 0.5028, 0.7269], ["N", 0.6372, 0.7993, 0.4831], ["N", 0.9453, 0.1857, 0.4961], ["O", 0.6788, 0.8762, 0.0277], ["O", 0.3915, 0.7427, 0.5257], ["O", 0.7118, 0.301, 0.6756], ["Zr", 0.2973, 0.0039, 0.9507], ["Zr", 0.77, 0.6395, 0.8], ["Y", 0.8487, 0.5282, 0.3369], ["Y", 0.2643, 0.8143, 0.6572], ["O", 0.1425, 0.7259, 0.7798], ["O", 0.9281, 0.8845, 0.0021], ["N", 0.6959, 0.0589, 0.2712], ["Zr", 0.569, 0.0124, 0.1343], ["O", 0.31, 0.9638, 0.7823], ["Y", 0.7408, 0.2593, 0.8682], ["Zr", 0.0521, 0.7532, 0.9301], ["O", 0.1977, 0.9099, 0.2768], ["O", 0.9537, 0.1547, 0.243], ["O", 0.2163, 0.2044, 0.4898], ["O", 0.7333, 0.0473, 0.7695], ["O", 0.1859, 0.1619, 0.227], ["O", 0.1827, 0.8646, 0.03], ["O", 0.4298, 0.9101, 0.0319], ["Zr", 0.8563, 0.0524, 0.366], ["Y", 0.3257, 0.1041, 0.6448], ["O", 0.8913, 0.7511, 0.7137], ["O", 0.6675, 0.6357, 0.9714], ["O", 0.5578, 0.2861, 0.4856], ["Y", 0.0795, 0.2779, 0.3653], ["O", 0.2911, 0.4722, 0.4877], ["O", 0.2114, 0.4051, 0.2056], ["Zr", 0.0351, 0.1614, 0.858], ["O", 0.1199, 0.4848, 0.7629], ["Y", 0.3723, 0.503, 0.1526], ["Zr", 0.6223, 0.4294, 0.567], ["O", 0.5527, 0.5678, 0.4752], ["Zr", 0.5802, 0.966, 0.4011], ["O", 0.3908, 0.6553, 0.0275], ["O", 0.5862, 0.3628, 0.9274], ["O", 0.5276, 0.8504, 0.2548], ["Zr", 0.2925, 0.6287, 0.4292], ["N", 0.8295, 0.3928, 0.9885], ["Y", 0.5279, 0.7632, 0.9227], ["O", 0.9312, 0.285, 0.7825], ["Zr", 0.0882, 0.5456, 0.1671], ["O", 0.4706, 0.1854, 0.7459], ["O", 0.7774, 0.4259, 0.4863], ["O", 0.9264, 0.9141, 0.2656], ["O", 0.9817, 0.0249, 0.7574], ["O", 0.1985, 0.9735, 0.5557], ["Zr", 0.43, 0.3016, 0.8782], ["Y", 0.0622, 0.9953, 0.1508], ["Zr", 0.2219, 0.2599, 0.0771], ["Y", 0.5866, 0.2501, 0.2956], ["O", 0.1376, 0.0951, 0.9937], ["Y", 0.809, 0.7373, 0.0902], ["O", 0.9516, 0.6581, 0.2132], ["O", 0.4054, 0.7051, 0.7664], ["N", 0.46, 0.0948, 0.2507], ["O", 0.7239, 0.0332, 0.5046], ["O", 0.9484, 0.9346, 0.5021], ["Y", 0.2986, 0.0626, 0.3623], ["O", 0.4118, 0.6475, 0.2858], ["Zr", 0.5806, 0.6946, 0.3454], ["N", 0.9041, 0.642, 0.9366]]}, "structure_after_r2scan": {"lattice_angstrom": [[11.373, -0.178, -0.021], [-0.178, 11.26, -0.109], [-0.021, -0.109, 10.991]], "sites_fractional": [["O", 0.1613, 0.1928, 0.7273], ["Zr", 0.0561, 0.078, 0.5844], ["N", 0.3562, 0.1765, 0.9823], ["O", 0.9748, 0.4142, 0.2386], ["Y", 0.2734, 0.5754, 0.8588], ["Zr", 0.9721, 0.4667, 0.8902], ["N", 0.4624, 0.0228, 0.5194], ["Zr", 0.8813, 0.3512, 0.6069], ["O", 0.6194, 0.5481, 0.7115], ["O", 0.3144, 0.4093, 0.9771], ["Y", 0.0395, 0.7999, 0.3716], ["O", 0.063, 0.3169, 0.9935], ["O", 0.8869, 0.1373, 0.9822], ["O", 0.0014, 0.4505, 0.5041], ["O", 0.1901, 0.6636, 0.2623], ["Y", 0.6737, 0.4665, 0.0861], ["Y", 0.8063, 0.8458, 0.5978], ["Y", 0.2093, 0.3676, 0.6316], ["N", 0.6678, 0.7833, 0.7533], ["Y", 0.6214, 0.1252, 0.6251], ["O", 0.3637, 0.4128, 0.7361], ["O", 0.1559, 0.7089, 0.5103], ["Zr", 0.5464, 0.6945, 0.6349], ["Y", 0.0188, 0.622, 0.636], ["N", 0.1147, 0.5927, 0.9892], ["O", 0.6611, 0.1046, 0.0082], ["O", 0.9032, 0.6957, 0.4874], ["O", 0.5192, 0.4043, 0.196], ["O", 0.7152, 0.6153, 0.2456], ["Zr", 0.7811, 0.989, 0.9295], ["Zr", 0.8875, 0.2836, 0.1274], ["O", 0.7467, 0.3274, 0.2194], ["Y", 0.3181, 0.7949, 0.1598], ["N", 0.8756, 0.5093, 0.732], ["N", 0.6368, 0.7841, 0.482], ["N", 0.9485, 0.1988, 0.4982], ["O", 0.683, 0.8731, 0.0324], ["O", 0.3904, 0.7259, 0.5249], ["O", 0.7113, 0.299, 0.6748], ["Zr", 0.2984, 0.0053, 0.951], ["Zr", 0.771, 0.6388, 0.8158], ["Y", 0.8649, 0.5371, 0.3656], ["Y", 0.273, 0.8186, 0.6493], ["O", 0.1542, 0.7235, 0.773], ["O", 0.9312, 0.8905, 0.9997], ["N", 0.6945, 0.0586, 0.2804], ["Zr", 0.5726, 0.004, 0.1344], ["O", 0.3136, 0.9685, 0.7798], ["Y", 0.7365, 0.2539, 0.871], ["Zr", 0.0351, 0.7592, 0.912], ["O", 0.1878, 0.9151, 0.273], ["O", 0.962, 0.1536, 0.2419], ["O", 0.2096, 0.2006, 0.4929], ["O", 0.7325, 0.0641, 0.7783], ["O", 0.1937, 0.1722, 0.2273], ["O", 0.1808, 0.8663, 0.0226], ["O", 0.4306, 0.9102, 0.0278], ["Zr", 0.8569, 0.0552, 0.365], ["Y", 0.3348, 0.1076, 0.6454], ["O", 0.9176, 0.7585, 0.7502], ["O", 0.6605, 0.6317, 0.9784], ["O", 0.5485, 0.2711, 0.4885], ["Y", 0.0917, 0.2974, 0.3604], ["O", 0.2472, 0.4553, 0.4609], ["O", 0.207, 0.4142, 0.1979], ["Zr", 0.0304, 0.1657, 0.857], ["O", 0.1188, 0.4818, 0.7538], ["Y", 0.3744, 0.5014, 0.1449], ["Zr", 0.607, 0.4193, 0.5751], ["O", 0.5392, 0.5543, 0.4798], ["Zr", 0.5815, 0.9523, 0.4038], ["O", 0.3842, 0.6586, 0.0244], ["O", 0.5877, 0.3606, 0.9353], ["O", 0.5363, 0.8374, 0.2519], ["Zr", 0.2844, 0.6188, 0.422], ["N", 0.8327, 0.3904, 0.9934], ["Y", 0.5321, 0.7612, 0.9272], ["O", 0.9305, 0.2894, 0.7797], ["Zr", 0.0835, 0.5508, 0.1611], ["O", 0.4835, 0.1893, 0.7456], ["O", 0.7585, 0.4294, 0.4878], ["O", 0.9149, 0.9091, 0.2556], ["O", 0.9829, 0.0302, 0.7465], ["O", 0.2018, 0.9747, 0.5505], ["Zr", 0.4326, 0.3077, 0.8746], ["Y", 0.0562, 0.9961, 0.1416], ["Zr", 0.2191, 0.2631, 0.0698], ["Y", 0.5794, 0.2465, 0.2947], ["O", 0.1386, 0.0971, 0.9887], ["Y", 0.8176, 0.7496, 0.1151], ["O", 0.9592, 0.6629, 0.2345], ["O", 0.413, 0.7116, 0.7669], ["N", 0.4588, 0.082, 0.2505], ["O", 0.7318, 0.0089, 0.511], ["O", 0.96, 0.9466, 0.4901], ["Y", 0.2958, 0.0628, 0.36], ["O", 0.407, 0.6431, 0.2829], ["Zr", 0.5779, 0.6771, 0.3442], ["N", 0.8979, 0.6424, 0.9601]]}, "run_times": ["r²SCAN and HSE06 on the channel's crystal in our DFT code (8 atoms): 8 s on 16 vCPUs (Intel Xeon).", "melt, quench and vibrations of the glass with PET-MAD, 6 runs (99 atoms): 1,512 to 1,624 s each on 4 vCPUs (AMD EPYC).", "r²SCAN relaxation of the glass in our DFT code, 6 runs (99 atoms): 198 to 818 s each on 16 vCPUs (AMD EPYC, Intel Xeon).", "levels of the glass in our DFT code, once with HSE06 and twice with dielectric-dependent PBE0, 6 runs (99 atoms): 198 to 499 s each on 16 vCPUs (AMD EPYC, Intel Xeon).", "melt and quench of the insulator on the channel with PET-MAD, 10 runs (272 atoms): 671 to 1,394 s each on 16 vCPUs (AMD EPYC, Intel Xeon).", "r²SCAN relaxation of the stack in our DFT code, 10 runs (368 atoms): 184 to 492 s each on 16 vCPUs (AMD EPYC, Intel Xeon)."]}